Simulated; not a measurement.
{"formula": "Zr3Cu4Ge2", "space_group": "P-62m", "property": "surface energy and work function", "of": {"face": "(0 0 0 1)", "terminations": ["Zr3Cu, with Cu3Ge2 at 2.00 Å beneath it as cut", "Cu3Ge2, with Zr3Cu at 2.00 Å beneath it as cut"]}, "method": {"name": "r²SCAN on a slab", "program": "dft", "known_error": "In our r²SCAN tests, work functions were 0.2 eV too low on average and up to 0.7 (37 faces of 16 crystals), and five elements' mean surface energies within 21% of measurement; compounds' are untested."}, "notes": ["The surface stress is rough: in our test on one face of a metal, it went from 0.8 to 1.9 N/m with the mesh and the thickness.", "The cut breaks 25.3 Zr–Cu (3.02 to 3.03 Å), 16.9 Zr–Ge (2.79 Å) and 8.4 Cu–Cu (2.52 Å) bonds per nm², for the two new faces together.", "The slab's two sides differ, so its energy and stress are their means, and any pair of numbers is in the order of the terminations.", "The slab is bare and stoichiometric. A learned potential (PET-OMat) chose its cut and starting positions, from which r²SCAN relaxed it, with its middle held. A reconstruction may have been missed, and no other thickness was tried."], "values": {"mean_surface_energy_J_per_m2": 2.24, "work_function_eV": [4.22, 4.93], "mean_tensile_surface_stress_averaged_over_directions_N_per_m": 1.5, "outer_atoms_move_out_from_slab_middle_A": [{"Zr": -0.05, "Cu": 0.07}, {"Cu": -0.22, "Ge": 0.08}]}, "structure": {"cell": {"a": 6.404, "c": 4.007}, "sites": [["Zr", "3f", 0.4081, 0, 0], ["Cu", "1a", 0, 0, 0], ["Cu", "3g", 0.7615, 0, 0.5], ["Ge", "2d", "1/3", "2/3", 0.5]], "relaxed_in": "r²SCAN", "starting_structure": "a calculated one from the Materials Project", "slab": {"atoms": 27, "thickness_A": 12.0, "surface_cell": {"a": 6.4, "b": 6.4, "gamma": 120.0}}}, "ground_state": {"method": "r²SCAN", "program": "dft", "energy_above_hull_meV_per_atom": 0, "magnetic_order": "none"}, "run_times": {"this_property": ["The learned potential PET-OMat, first guess at the structure, which DFT may not use (9 atoms): 8 s on 4 vCPUs (Intel Xeon).", "The learned potential PET-OMat, screening and relaxations of candidate slabs, 4 runs (at most 112 atoms): from 29 s (1 face) to 3.6 min (11 faces) on 16 vCPUs (AMD EPYC), summing to 6.6 min.", "r²SCAN relaxation in a fixed cell (36 atoms, 36 k-points, cell with vacuum, 5 steps): 66 s on 16 vCPUs (AMD EPYC).", "r²SCAN relaxation in a fixed cell (27 atoms, 54 k-points, cell with vacuum, 5 steps): 5.3 min on 4 vCPUs (Intel Xeon Platinum 8488C).", "r²SCAN single point (36 atoms, 70 k-points, cell with vacuum): 4 s on one H100 GPU.", "r²SCAN single point, 3 runs: from 77 s (9 atoms, 1,470 k-points) to 4.0 min (27 atoms, 126 k-points, cell with vacuum) on 4 vCPUs (Intel Xeon), summing to 8.8 min.", "r²SCAN relaxation in a fixed cell (27 atoms, 36 k-points, cell with vacuum, 5 steps): 24 s on 16 vCPUs (AMD EPYC).", "r²SCAN single point (27 atoms, 81 k-points, cell with vacuum): 25 s on 16 vCPUs (AMD EPYC).", "r²SCAN single point (9 atoms, 1,377 k-points): 32 s on 4 vCPUs (AMD EPYC).", "Together these used 3.3 vCPU-hours and 4 s of an H100.", "These runs were for 3 cuts of its faces together."]}}